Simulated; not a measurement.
{"formula": "Co5(TeO3)4Cl2", "space_group": "C2/c", "property": "magnetic ground state among collinear orders", "method": {"name": "r²SCAN+U+rVV10 (U = 2.3 eV on Co)", "program": "dft", "known_error": "On oxides and halides with a U in our tests, it told rightly whether a magnet has a net moment or is an antiferromagnet in 158 of 184, missed measured ordered moments by 0.3 μB on average, and gave an order to 10 of 11 that really have none. Its competing phases and elements may have used any of our builds. Put on one zero, their energies agreed within 0.13 meV per atom in nine of ten, but about one magnetic run in fifty ended in another state."}, "notes": ["The moments are spins alone, and a site's is that within a sphere whose radius is about 0.4 of its atom's shortest bond.", "A label such as Co1 counts that element's sites, in the structure's order.", "The values with spin–orbit coupling rest on a further run, with no atom moved and the spins started along c. All the others leave it out.", "In our tests on oxides, the gap in r²SCAN with a U missed measured ones by 0.5 eV on average, and was about as often too wide as too narrow."], "caution": "Some of these results are doubtful; see the notes after them.", "values": {"magnetic_order": "antiferromagnetic", "kind_of_order_is_decided_in_this_method": true, "net_moment_μB_per_formula_unit": 0.0, "site_moments_μB": {"Co1": [2.58, -2.58], "Co2": [2.58, -2.58], "Co3": [2.57, -2.57], "O5": [0.06, -0.06]}, "with_spin_orbit": {"sizes_of_spin_moments_μB": {"Co": 2.57}}, "without_it_on_the_same_k_points": {"sizes_of_spin_moments_μB": {"Co": 2.58}}, "list_of_orders": [{"order": "the ground state's order (spins opposed in none of the Co2–Co3 pairs at 2.83 Å, all of the Co1–Co3 pairs at 3.02 Å, none of the Co2–Co3 pairs at 3.37 Å and all of the Co3–Co3 pairs at 5.69 Å)", "energy_meV_per_magnetic_atom": -8.1}, {"order": "spins opposed in none of the Co2–Co3 pairs at 2.83 Å, all of the Co1–Co3 pairs at 3.02 Å, none of the Co2–Co3 pairs at 3.37 Å and none of the Co3–Co3 pairs at 5.69 Å", "energy_meV_per_magnetic_atom": -7.7}, {"order": "spins opposed in all of the Co2–Co3 pairs at 2.83 Å, none of the Co1–Co3 pairs at 3.02 Å, all of the Co2–Co3 pairs at 3.37 Å and none of the Co3–Co3 pairs at 5.69 Å", "energy_meV_per_magnetic_atom": -7.6}, {"order": "parallel spins", "energy_meV_per_magnetic_atom": 0}]}, "structure": {"cell": {"a": 19.379, "b": 5.252, "c": 16.305, "beta": 124.72}, "sites": [["Co", "4e", 0, 0.2317, 0.25], ["Co", "8f", 0.0076, 0.2216, 0.6168], ["Co", "8f", 0.0925, 0.2173, 0.4748], ["Te", "8f", 0.1307, 0.3143, 0.1424], ["Te", "8f", 0.1504, 0.294, 0.8777], ["Cl", "8f", 0.2422, 0.3217, 0.5979], ["O", "8f", 0.0432, 0.1621, 0.1453], ["O", "8f", 0.0658, 0.49, 0.3677], ["O", "8f", 0.0726, 0.3909, 0.5694], ["O", "8f", 0.0795, 0.0162, 0.8563], ["O", "8f", 0.1006, 0.1422, 0.0241], ["O", "8f", 0.1176, 0.3418, 0.7482]], "relaxed_in": "r²SCAN+U+rVV10 (U = 2.3 eV on Co)", "starting_structure": "a calculated one from the Materials Project"}, "ground_state": {"method": "r²SCAN+U+rVV10", "program": "dft", "energy_above_hull_meV_per_atom": 4}, "notes_on_the_results": {"notes": ["By their coarse meshes of k-points, the list's energies can be several meV off.", "Spins are parallel out to 2.83 Å, and opposed in all of the Co1–Co3 pairs at 3.03 Å and in all of the Co1–Co2 pairs at 3.28 Å.", "This is the lowest state found from 79 collinear starts. The list's distances and energies, per Co, are from rougher runs with fewer k-points, on the structure relaxed from parallel spins. With the two compared states relaxed and with the full k-points, this state lies 8.3 meV per Co below parallel spins. The list leaves out further states, from −7.2 up.", "The electrons with a U may settle in several states, and this is the lowest that a search found in this cell. A run that starts from free atoms' orbitals, with high parallel spins, ends instead in another insulating state. That lies 4 meV per atom above the lowest state that a search of the orbitals finds, with both on a starting guess that a learned potential had relaxed and DFT hadn't."]}}